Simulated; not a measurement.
{"formula": "MgPt3Si2", "space_group": "C2/m", "property": "relaxed structure and formation energy", "method": {"name": "r²SCAN", "program": "our DFT code", "known_error": "On alloys and other crystals with few anions or none in our tests, it missed measured formation enthalpies by 0.05 eV per atom and volumes by 1.5% on average. Its competing phases and elements may have used any of our builds. Put on one zero, their energies agreed within 0.13 meV per atom in nine of ten, but about one magnetic run in fifty ended in another state."}, "notes": ["A learned potential took the relaxation's first steps, and DFT finished it. No distortion of lower symmetry was looked for, except any that an order of spins or orbitals brings, so the crystal may be unstable against one.", "The values with spin–orbit coupling rest on a further run, with no atom moved. All the others leave it out. In our tests on six compounds, our DFT code and VASP differed by 0.01 eV per atom on average in the coupling's effect on the formation energy.", "The hull is built from a list of measured and predicted phases of these elements, in the same method. Most of those were relaxed by a learned potential and then loosely by DFT, which in a few left the potential's cell as it was.", "In our tests the cohesive energies of 22 transition metals missed by 0.4 eV per atom on average, and a compound carries its elements' errors in proportion.", "The states at the Fermi level are averaged over about 0.1 eV.", "A label such as Mg1 counts that element's sites, in the structure's order.", "The formation energy is relative to hcp Mg, fcc Pt and diamond Si.", "Our list of phases has no other structure of this formula, so none was compared."], "values": {"formation_energy_eV_per_atom": -0.735, "energy_above_hull_meV_per_atom": 74, "cohesive_energy_eV_per_atom": 5.42, "band_gap_eV": 0.0, "states_at_fermi_level_per_eV_per_atom": 0.28, "unenhanced_sommerfeld_coefficient_mJ_per_K2_per_mol_of_atoms": 0.67, "density_g_per_cm3": 11.49, "volume_Å3_per_atom": 16.03, "magnetic_order": "none", "formation_energy_with_spin_orbit_eV_per_atom": -0.71, "band_gap_with_spin_orbit_eV": 0.0, "states_at_fermi_level_with_spin_orbit_per_eV_per_atom": 0.29, "dimensions_of_bonding": 3, "is_polar": false, "nearest_neighbours_Å": {"Pt–Si": 2.3, "Mg–Pt": 2.87}, "neighbours": {"Mg1": "6 Pt (2 at 2.87 and 4 at 2.89 Å) and 6 Si (2 at 2.97 and 4 at 3.07 Å)", "Mg2": "10 Pt at 2.87 to 3.53 Å and 6 Si (2 at 2.88, 2 at 3.13 and 2 at 3.17 Å)", "Pt1": "4 Si (2 at 2.38 and 2 at 2.61 Å), 4 Pt at 2.77 Å and 4 Mg at 3.48 Å", "Pt2": "4 Si (2 at 2.33 and 2 at 2.75 Å, the nearest two 114° apart), 5 Pt (2 at 2.77, 2 at 2.82 and 1 at 2.99 Å) and 2 Mg at 2.87 and 2.96 Å", "Pt3": "4 Si (1 at 2.40, 1 at 2.44 and 2 at 2.49 Å), 5 Pt (2 at 2.81, 1 at 2.99 and 2 at 3.02 Å) and 3 Mg (2 at 3.10 and 1 at 3.45 Å)", "Pt4": "4 Si (1 at 2.30, 1 at 2.35 and 2 at 2.61 Å), 3 Pt (1 at 2.78 and 2 at 2.94 Å) and 2 Mg at 2.87 Å", "Pt5": "4 Si (2 at 2.46, 1 at 2.47 and 1 at 2.60 Å), 5 Pt (1 at 2.78, 2 at 2.82 and 2 at 3.02 Å) and 2 Mg at 2.89 Å", "Si1": "6 Pt at 2.35 to 2.61 Å and 3 Mg (1 at 2.97 and 2 at 3.13 Å)", "Si2": "7 Pt at 2.38 to 2.75 Å and 2 Mg at 3.17 Å", "Si3": "5 Pt at 2.30 to 2.61 Å and 4 Mg (2 at 2.88 and 2 at 3.07 Å)"}, "shortest_distances_of_other_pairs_Å": {"Si–Si": 3.19, "Mg–Mg": 3.91}, "lowest_mixture_of_other_formulas": [{"formula": "Mg4Pt7Si6", "space_group": "Im-3m", "share_of_atoms": 0.607, "formation_energy_eV_per_atom": -0.824, "structure_is_by_analogy": true}, {"formula": "Pt2Si", "space_group": "I4/mmm", "share_of_atoms": 0.321, "formation_energy_eV_per_atom": -0.769, "structure_is_from": "the Materials Project"}, {"formula": "Mg2Pt3Si", "space_group": "R-3m", "share_of_atoms": 0.071, "formation_energy_eV_per_atom": -0.87, "structure_is_by_analogy": true}], "energy_above_that_mixture_meV_per_atom": 74}, "structure": {"cell": {"a": 16.034, "b": 3.91, "c": 9.532, "beta": 105.08}, "sites": [["Mg", "2a", 0, 0, 0], ["Mg", "4i", 0.1623, 0, 0.718], ["Pt", "2d", 0, 0.5, 0.5], ["Pt", "4i", 0.026, 0, 0.3096], ["Pt", "4i", 0.2191, 0, 0.3929], ["Pt", "4i", 0.319, 0, 0.0553], ["Pt", "4i", 0.3903, 0, 0.8184], ["Si", "4i", 0.19, 0, 0.1287], ["Si", "4i", 0.3625, 0, 0.5511], ["Si", "4i", 0.454, 0, 0.216]], "relaxed_in": "r²SCAN", "before_relaxation": {"source": "a calculated one from the Alexandria database", "space_group": "C2/m", "cell": {"a": 16.18, "b": 3.929, "c": 9.578, "beta": 104.73}, "sites": [["Mg", "2a", 0, 0, 0], ["Mg", "4i", 0.1631, 0, 0.7156], ["Pt", "2d", 0, 0.5, 0.5], ["Pt", "4i", 0.0256, 0, 0.3094], ["Pt", "4i", 0.2196, 0, 0.3922], ["Pt", "4i", 0.3186, 0, 0.0569], ["Pt", "4i", 0.392, 0, 0.8214], ["Si", "4i", 0.1885, 0, 0.1269], ["Si", "4i", 0.3624, 0, 0.5526], ["Si", "4i", 0.4535, 0, 0.2155]]}}, "notes_on_the_results": {"notes": ["No lower state came from starting with parallel spins.", "Its electrons could fill whole bands, but these overlap the next by at least 1.27 eV."]}, "run_times": {"relaxation_and_ground_state": ["The learned potential PET-MAD, first guess at the structure, which DFT may not use (18 atoms): 15 s on 4 vCPUs (AMD EPYC).", "Our DFT code, r²SCAN single point (18 atoms, 36 k-points, spin-polarised): 27 s on 4 vCPUs (Intel Xeon).", "Our DFT code, r²SCAN single point, 4 runs (18 atoms): from 5 s (120 k-points, light settings) to 41 s (360 k-points) on 16 vCPUs, summing to 63 s.", "Our DFT code, r²SCAN relaxation (18 atoms, 144 k-points, 9 steps): 15 s on 16 vCPUs (AMD EPYC).", "Our DFT code, r²SCAN single point with band energies (18 atoms, 160 k-points, bands at 277 k-points): 47 s on 16 vCPUs (Intel Xeon).", "Our DFT code, r²SCAN single point with density of states (18 atoms, 60 k-points, 480-point k-mesh for the density of states): 12 s on 16 vCPUs (AMD EPYC).", "Our DFT code, r²SCAN+SOC single point with density of states (18 atoms, 60 k-points, 480-point k-mesh for the density of states): 57 s on 16 vCPUs (Intel Xeon).", "Together these used 55 vCPU-minutes."]}}